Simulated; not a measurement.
{"formula": "CdS", "space_group": "F-43m", "property": "the elastic constants, and the bulk, shear and Young's moduli", "method": {"name": "small strains, starting from the crystal as relaxed in revPBE", "program": "our DFT code", "run_in": "revPBE", "as_run": ["Our DFT code strained the relaxed crystal, in revPBE."], "in_general": "The cell is strained slightly along each independent direction, its atoms are relaxed, and the elastic constants are read from the stresses, in the ground state's own method and magnetic order. The moduli are Hill's means for a dense polycrystal at 0 K. They say how a perfect crystal gives at first, and nothing of when it yields or breaks. Our DFT code, VASP or ABINIT gives the forces and stresses, and our own scripts fit the constants to them. Outside our DFT code they also relax the atoms, and they correct VASP's stress for its cutoff."}, "notes": ["Our DFT code strained the relaxed crystal, in revPBE."], "structure": {"cell": {"a": 5.985}, "sites": [["Cd", "4a", 0, 0, 0], ["S", "4c", 0.25, 0.25, 0.25]], "relaxed_in": "revPBE", "starting_structure": "a measured one from the Crystallography Open Database"}, "values": {"bulk_modulus_in_GPa": 49, "shear_modulus_in_GPa": 17, "Young's_modulus_in_GPa": 47}, "notes_on_the_results": {"notes": ["Elastic constants in GPa (atoms relaxed under strains of about 1%): C₁₁ = 62.0, C₁₂ = 42.0, C₄₄ = 25.4.", "A polycrystal, by Hill's mean: bulk modulus 48.6 GPa, shear modulus 17.5 GPa, Young's modulus 46.9 GPa, Poisson's ratio 0.34."]}, "run_times": {"this_calculation": ["Our DFT code, revPBE relaxation in a fixed cell for the elastic constants, 2 runs (2 atoms, 7×7×7 k-mesh, 3 steps): 10 s each on 4 vCPUs (Intel Xeon)."]}}